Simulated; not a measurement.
{"formula": "Ti6Sb2N", "space_group": "P-3m1", "property": "orbital make-up of the electronic states", "method": {"name": "r²SCAN, with Löwdin's projections of the states", "program": "our DFT code", "known_error": "In our tests on 61 crystals, our DFT code and VASP agreed within 0.05 eV on a centre and 1 point on a share nine times in ten, but another choice of orbitals often changes a share by 10 to 60% of itself, and typically moves a centre by 0.1 eV, or by 0.3 for an early metal's d and 0.7 for a metal's p."}, "notes": ["Our DFT code projects the states on free atoms' orbitals, made orthogonal by Löwdin's method, and our own script averages over energy, so counts and shares are approximate.", "A shell's centre is the mean energy of the middle 80% of its filled states, over all its element's atoms, and its marks are the means around their 10% and 90% points. Its count includes its share of the bonds, so a formally empty shell has one too.", "What a shell has below the lowest energy that is counted, as in the 2s bands of N, O and F, is left out, so its count can be short.", "Energies are from the Fermi level, and states are counted down to −12 eV, or −17 for Sb 5s. A shell may have gaps between its marks, so its centre is a mean and needn't be a level. Weight in a distant band can pull a mark far out, and the centre too.", "Densities of states are of both spins, and are converged to about 5%, except beside narrow peaks and in dips. Those at the Fermi level are averaged over about 0.1 eV, so beside a steep edge they take in its tail.", "The rest of the states lies in shells that aren't named, such as most elements' outer s, or in no orbital, as between the atoms. Most metals' empty p shells aren't projected on, so their neighbours' counts and shares take in part of that weight.", "These states are calculated without spin–orbit coupling, which would split Sb 5p."], "caution": "The crystal's structure or ground state is in some doubt; see the notes after the results.", "values": {"filled_shells": {"Ti 3d": {"electrons_per_atom": 3.0, "centre_eV": -1.62, "lower_mark_eV": -5.1, "upper_mark_eV": -0.2}, "Sb 5s": {"electrons_per_atom": 1.5, "centre_eV": -10.77, "lower_mark_eV": -11.4, "upper_mark_eV": -8.9}, "Sb 5p": {"electrons_per_atom": 3.8, "centre_eV": -4.14, "lower_mark_eV": -6.0, "upper_mark_eV": -2.8}, "N 2p": {"electrons_per_atom": 4.2, "centre_eV": -5.42, "lower_mark_eV": -6.2, "upper_mark_eV": -3.8}}, "states_at_the_fermi_level_per_eV_per_atom": 0.95, "mean_states_per_eV_per_atom_in_ranges_from_the_fermi_level": {"−1.5 to 0 eV": 0.94, "−0.3 to 0 eV": 1.02, "0 to 0.3 eV": 0.93, "0 to 1.5 eV": 0.83}, "shares_at_the_fermi_level_percent": {"Ti 3d": 87, "Sb 5p": 4, "N 2p": 1, "Sb 5s": 1, "the rest": 8}, "states_at_the_fermi_level_per_eV_per_atom_of_its_element": {"Ti 3d": 1.23, "Sb 5s": 0.022, "Sb 5p": 0.16, "N 2p": 0.11}}, "structure": {"cell": {"a": 5.873, "c": 4.814}, "sites": [["Ti", "6i", 0.1624, 0.8376, 0.2595], ["Sb", "2d", "1/3", "2/3", 0.752], ["N", "1a", 0, 0, 0]], "relaxed_in": "r²SCAN", "starting_structure": "a calculated one from the Alexandria database"}, "ground_state": {"method": "r²SCAN", "program": "our DFT code", "energy_above_hull_meV_per_atom": 43, "magnetic_order": "ferromagnetic", "kind_of_order_is_decided_in_this_method": false}, "notes_on_the_results": {"notes": ["Within 1.5 eV of the Fermi level the density of states, per eV and atom and averaged over about 0.1 eV, is highest (1.32) at +1.45 eV. Within 1.5 eV of the Fermi level it is lowest (0.26) at the lower end of that range.", "The remaining notes are on the crystal's structure and ground state.", "The magnetic order is undecided, since the lowest states are too close to rank with confidence. DFT often gives a metal weak moments that the real one lacks, so this one's may not be real."]}, "run_times": {"this_property": ["Our DFT code, r²SCAN single point with density of states, 2 runs (9 atoms, 2,366-point k-mesh for the density of states, spin-polarised): 33 s (392 k-points) and 75 s (11×11×11 k-mesh) on 16 vCPUs (AMD EPYC)."]}}